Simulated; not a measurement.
{"formula": "Y2Ge2O7", "space_group": "C2/m", "property": "lattice thermal conductivity", "of": {"temperature_K": 300}, "method": {"name": "harmonic phonons by finite displacements in r²SCAN", "program": "Our DFT code for the forces and phonopy 4.13 for the interpolation, with our own scripts for the force constants and sums", "known_error": "In our tests of r²SCAN, 11 of 136 crystals with a measured structure had an imaginary mode, and in 7 crystals whose lowest mode was at 20i to 73i cm⁻¹, VASP's lay within 9 cm⁻¹ of it."}, "notes": ["Wavevectors q are in the reciprocal axes of the conventional cell.", "The remaining notes are on the crystal's structure and ground state.", "The gap in r²SCAN is typically 20 to 30% too narrow, by our tests."], "caution": "Some of these results are doubtful; see the notes after them.", "structure": {"cell": {"a": 7.004, "b": 9.136, "c": 4.956, "beta": 102.1}, "sites": [["Y", "4g", 0, 0.3058, 0], ["Ge", "4i", 0.2286, 0, 0.4104], ["O", "2c", 0, 0, 0.5], ["O", "4i", 0.3972, 0, 0.7241], ["O", "8j", 0.2399, 0.1578, 0.2139]], "relaxed_in": "r²SCAN", "starting_structure": "a calculated one from the Alexandria database"}, "values": {"conductivity_W_per_m_K": null}, "ground_state": {"method": "r²SCAN", "program": "our DFT code", "energy_above_hull_meV_per_atom": 23, "magnetic_order": "none"}, "notes_on_the_results": {"notes": ["No conductivity was calculated, since the Boltzmann equation needs every phonon to be real.", "There are imaginary modes at 3 of the 6 wavevectors that were calculated. The lowest calculated mode is 55i cm⁻¹ at q = (0, 0, 1/2). It has 76% of its kinetic energy on O, 12% on Ge and 12% on Y. O moves furthest. So the crystal would distort at 0 K, unless zero-point motion prevents it. Heat can make such a structure stable, which harmonic phonons can't show.", "The remaining notes are on the crystal's structure and ground state.", "The crystal lies 23 meV per atom above another structure of this formula, one from the Materials Project in space group Fd-3m.", "Another structure of this formula, a measured one (COD 2016209) in space group P4_32_12, lies 14 meV per atom below the crystal."]}, "run_times": {"this_property": ["Our DFT code, r²SCAN single point, 23 runs (11 atoms, 96 k-points): 14 to 24 s each on 4 vCPUs (AMD EPYC), summing to 7.8 min.", "Our DFT code, r²SCAN single point, 67 runs (22 atoms, 48 k-points): 9 to 38 s each on 16 vCPUs (AMD EPYC), summing to 18 min.", "Our DFT code, r²SCAN DFPT permittivity and Born charges with their ground state (11 atoms, 60 k-points, further k-points of its own for the field's response): 12 s on 16 vCPUs (AMD EPYC).", "phonopy, phonon spectrum and thermal properties from given force constants (11 atoms): 4 s on 4 vCPUs (AMD EPYC).", "phonopy, phonon density of states from given force constants (11 atoms): 2 s on 4 vCPUs (AMD EPYC).", "Together these used 5.3 vCPU-hours."]}}